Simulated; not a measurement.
{"formula": "Ag2Sc2TiS6", "space_group": "P-31m", "property": "Seebeck coefficient against doping and temperature", "of": {"carriers": "holes"}, "method": {"name": "Boltzmann equation at a constant relaxation time, on r²SCAN's bands with spin–orbit coupling", "program": "The DFT code and BoltzTraP2 26.3.1", "known_error": "In our tests on 18 doped crystals with gaps under 1 eV in r²SCAN, it missed 76 measured coefficients by 24 μV/K in the median, and nine in ten by under 100."}, "notes": ["BoltzTraP2 interpolated the bands from 246 k-points that symmetry leaves distinct, and misses further points near the edges by about 2 meV.", "Each mass is that of one parabolic band with as many holes and the same conductivity or Seebeck coefficient. Those are of the holes alone, and count the undoped crystal's own among them.", "The values without an axis are for grains of all orientations side by side.", "While one sign of carrier conducts, the coefficient depends on how the relaxation time changes with energy, and not on its length. The second set of values has scattering in proportion to the density of states, which in doped crystals missed measurements by more, nearly always falling short, and sometimes had the wrong sign.", "The highest power factor is sought among the dopings of 10¹⁷ to 10²¹ per cm³ that give the coefficient the carriers' own sign, and leave the Fermi level within 0.5 eV of the gap.", "Doping only moves the Fermi level in the static crystal's bands, which is crude at 10²¹ per cm³. Phonon drag and polarons are left out, and whether the crystal can be so doped or so heated isn't calculated.", "The remaining notes are on the crystal's structure and ground state.", "r²SCAN puts Cu's and Ag's filled d levels too high, so such a compound's gap is typically 0.6 to 1.1 eV too narrow, and can close."], "caution": "Some of these results are doubtful; see the notes after them.", "structure": {"cell": {"a": 6.267, "c": 6.348}, "sites": [["Ag", "2c", "1/3", "2/3", 0], ["Sc", "2d", "1/3", "2/3", 0.5], ["Ti", "1b", 0, 0, 0.5], ["S", "6k", 0.3187, 0, 0.2746]], "relaxed_in": "r²SCAN", "starting_structure": "a calculated one from the Alexandria database"}, "values": {"net_doping_per_cm3": [1e+18, 1e+19, 1e+20, 1e+21], "seebeck_coefficient_microvolt_per_K": {"300 K": [493, 308, 180, 64], "600 K": [623, 463, 278, 108], "900 K": [280, 439, 325, 140]}, "seebeck_coefficient_with_scattering_by_density_of_states_microvolt_per_K": {"300 K": [360, 180, 50, 55], "600 K": [499, 321, 153, 76], "900 K": [312, 365, 226, 94]}, "seebeck_coefficient_by_axis_microvolt_per_K": {"a": {"300 K": [476, 290, 155, 60], "600 K": [593, 440, 258, 104], "900 K": [191, 403, 313, 138]}, "c": {"300 K": [548, 366, 235, 67], "600 K": [676, 502, 308, 112], "900 K": [439, 493, 340, 143]}}, "conductivity_over_relaxation_time_1e18_per_ohm_m_s": {"300 K": [0.059, 0.59, 5.6, 49], "600 K": [0.056, 0.53, 5.2, 46], "900 K": [0.32, 0.59, 4.7, 43]}, "conductivity_over_relaxation_time_by_axis_1e18_per_ohm_m_s": {"a": {"300 K": [0.068, 0.67, 5.8, 39], "600 K": [0.054, 0.5, 4.7, 37], "900 K": [0.3, 0.53, 4.1, 35]}, "c": {"300 K": [0.042, 0.43, 5.2, 69], "600 K": [0.061, 0.58, 6.1, 65], "900 K": [0.34, 0.72, 6.1, 60]}}, "undoped_seebeck_coefficient_microvolt_per_K": {"600 K": 253, "900 K": 237}, "undoped_seebeck_coefficient_with_scattering_by_density_of_states_microvolt_per_K": {"600 K": 402, "900 K": 289}, "undoped_seebeck_coefficient_by_axis_microvolt_per_K": {"a": {"600 K": 158, "900 K": 141}, "c": {"600 K": 462, "900 K": 415}}, "undoped_conductivity_over_relaxation_time_1e18_per_ohm_m_s": {"600 K": 0.017, "900 K": 0.3}, "undoped_conductivity_over_relaxation_time_by_axis_1e18_per_ohm_m_s": {"a": {"600 K": 0.017, "900 K": 0.29}, "c": {"600 K": 0.016, "900 K": 0.32}}, "undoped_carriers_of_each_sign_per_cm3": {"600 K": 2.1e+17, "900 K": 4.4e+18}, "fermi_level_below_the_valence_band_top_eV": {"300 K": [-0.06, 0.0, 0.08, 0.22], "600 K": [-0.22, -0.1, 0.03, 0.21], "900 K": [-0.28, -0.22, -0.04, 0.18]}, "conductivity_mass_in_electron_masses": {"300 K": [0.47, 0.48, 0.5, 0.58], "600 K": [0.53, 0.54, 0.55, 0.61], "900 K": [0.59, 0.59, 0.6, 0.65]}, "seebeck_mass_in_electron_masses": {"300 K": [1.0, 1.1, 1.7, 2.2], "600 K": [1.8, 1.8, 2.0, 2.0], "900 K": [1.9, 1.9, 1.9, 1.8]}, "highest_power_factor_over_relaxation_time_1e10_W_per_m_K2_s": {"300 K": 29, "600 K": 62, "900 K": 88}, "doping_at_that_power_factor_per_cm3": {"300 K": 4e+20, "600 K": 5e+20, "900 K": 7e+20}, "seebeck_coefficient_at_that_power_factor_microvolt_per_K": {"300 K": 119, "600 K": 156, "900 K": 170}, "gap_of_these_bands_eV": 0.66}, "ground_state": {"method": "r²SCAN", "program": "dft", "energy_above_hull_meV_per_atom": 18, "magnetic_order": "none"}, "notes_on_the_results": {"notes": ["The undoped crystal's own electrons and holes change the coefficient by 10 μV/K or more up to 10¹⁸ per cm³ at 600 K and up to 10¹⁹ at 900 K, and the second set's often at heavier doping and lower temperature too. Those values hang on the gap, and on giving electrons and holes the same relaxation time. r²SCAN usually makes a gap too narrow. HSE06 gives these bands a gap of 1.23 eV.", "The bands have a gap of 0.66 eV, against a gap of 0.68 eV without spin–orbit coupling.", "Within 0.3 eV of their top, the valence bands have maxima at A (one valley), at A (one valley, 0.04 eV lower) and at M (one valley, 0.13 eV lower). Valleys with a barrier of under 15 meV between them count as one.", "The undoped values hang on the gap, and the coefficient above all on the assumption that electrons and holes have the same relaxation time. At 300 K the gap is too wide for the sums to give them."]}, "run_times": {"this_property": ["r²SCAN+SOC single point with band energies, 3 runs (11 atoms, 96 k-points): from 22 s (bands at 34 k-points) to 85 s (bands at 158 k-points) on 16 vCPUs (Intel Xeon), summing to 2.3 min.", "BoltzTraP2, band interpolation and Boltzmann transport (11 atoms, 7 bands, 246 irreducible k-points): 4 s on 4 vCPUs (AMD EPYC).", "BoltzTraP2, band interpolation and search for valleys (11 atoms, 7 bands, 246 irreducible k-points): 2 s on 4 vCPUs (AMD EPYC).", "Together these used 37 vCPU-minutes."]}}